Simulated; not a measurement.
{"formula": "Tl3PO3S", "space_group": "P6_3", "property": "electric field gradients and quadrupole couplings", "method": {"name": "r²SCAN+rVV10", "program": "dft", "known_error": "In our tests on 74 crystals, 83 quadrupole couplings of various elements lay typically 10% from the measured ones, and within 25% four times in five, though small ones can be far off."}, "notes": ["The gradients are for atoms at rest. Vzz is the tensor's principal value of largest size. A coupling is the size of eQVzz/h, for the isotope's tabulated quadrupole moment Q (Stone, IAEA, INDC(NDS)-0833, 2021).", "Spin–orbit coupling is left out, which can move the gradients at and beside Tl. In our tests it moved some heavy elements' by next to nothing, and Bi's in Bi₂Se₃ by over half.", "We haven't compared a gradient at Tl with measurement, so the known error doesn't cover it.", "The remaining notes are on the crystal's structure and ground state.", "The gap in r²SCAN+rVV10 is typically 20 to 30% too narrow, by our tests.", "With spin–orbit coupling a gap in r²SCAN+rVV10 is usually too narrow, so it needn't be nearer the real one than the gap without."], "structure": {"cell": {"a": 8.413, "c": 5.664}, "sites": [["Tl", "6c", 0.07, 0.3277, 0], ["P", "2b", "1/3", "2/3", 0.6035], ["O", "6c", 0.1328, 0.5657, 0.6867], ["S", "2b", "1/3", "2/3", 0.2359]], "relaxed_in": "r²SCAN+rVV10", "starting_structure": "a calculated one, made by putting other elements into a structure from the Materials Project or the Crystallography Open Database and relaxing it with the learned potential PET-OMat"}, "values": {"sites": {"Tl": {"Vzz_1e21_V_per_m2": -17.5, "asymmetry": 0.09}, "P": {"Vzz_1e21_V_per_m2": 2.9, "asymmetry": 0.0}, "O": {"Vzz_1e21_V_per_m2": 7.26, "asymmetry": 0.54, "Vzz_axis": "towards a neighbouring P", "isotope": "17O", "quadrupole_coupling_size_MHz": 4.5, "highest_NQR_line_MHz": 1.28}, "S": {"Vzz_1e21_V_per_m2": 12.9, "asymmetry": 0.0, "isotope": "33S", "quadrupole_coupling_size_MHz": 21.6, "highest_NQR_line_MHz": 10.8}}}, "ground_state": {"method": "r²SCAN+rVV10", "program": "dft", "energy_above_hull_meV_per_atom": 44, "magnetic_order": "none"}, "notes_on_the_results": {"notes": ["By Löwdin's projections, O's p orbital along the axis of Vzz holds 1.54 electrons, and the two across it 1.74 each on average. These counts move charge from anions to cations, so they compare only between sites with like neighbours, and to about 0.03 electron. In our tests such counts followed large changes of a gradient, but not always those of about 10%."]}, "run_times": {"this_property": ["r²SCAN+rVV10 single point with electric field gradients (16 atoms, 175 k-points): 11 s on 16 vCPUs (Intel Xeon).", "r²SCAN+rVV10 single point (16 atoms, 175 k-points): 17 s on 16 vCPUs (Intel Xeon).", "Together these used 7.5 vCPU-minutes."]}}